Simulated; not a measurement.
{"formula": "K2MnHfSe4", "space_group": "P2/m", "property": "relaxed structure and formation energy", "method": {"name": "r²SCAN+rVV10", "program": "dft"}, "notes": ["A learned potential took the relaxation's first steps, and DFT finished it. No distortion of lower symmetry was looked for, except any that an order of spins or orbitals brings, so the crystal may be unstable against one.", "The values with spin–orbit coupling rest on a further run, with no atom moved and the spins started along c. All the others leave it out.", "The hull is built from a list of measured and predicted phases of these elements, in the same method. Most of those were relaxed by a learned potential and then loosely by DFT, which in a few left the potential's cell as it was.", "In our tests the cohesive energies of 22 transition metals missed by 0.4 eV per atom on average, and a compound carries its elements' errors in proportion.", "A label such as K1 counts that element's sites, in the structure's order.", "Our list of phases has no other structure of this formula, so none was compared.", "Its gap is called direct or indirect in the zone of the magnetic cell, which is twice as large as the crystal's primitive cell and folds its bands.", "Without a U, the gap in r²SCAN+rVV10 of a compound with moments on an open d shell can be several times too narrow.", "r²SCAN+rVV10 can choose the wrong magnetic order, or give one to a crystal that really has none."], "values": {"formation_energy_eV_per_atom": -1.403, "energy_above_hull_meV_per_atom": 22, "cohesive_energy_eV_per_atom": 4.25, "band_gap_eV": 0.72, "gap_is_direct": false, "least_direct_gap_eV": 0.79, "density_g_per_cm3": 5.12, "volume_Å3_per_atom": 25.45, "magnetic_order": "antiferromagnetic", "kind_of_order_is_decided_in_this_method": true, "net_moment_μB_per_formula_unit": 0.0, "formation_energy_with_spin_orbit_eV_per_atom": -1.401, "band_gap_with_spin_orbit_eV": 0.72, "dimensions_of_bonding": 3, "is_polar": false, "nearest_neighbours_Å": {"Hf–Se": 2.68, "Mn–Se": 2.71, "K–Se": 3.17}, "neighbours": {"K1": "6 Se (4 at 3.22 and 2 at 3.29 Å) [KSe₆ octahedron, angles 76 to 104°]", "K2": "6 Se (2 at 3.17 and 4 at 3.23 Å)", "Mn": "6 Se (4 at 2.71 and 2 at 2.80 Å) [MnSe₆ octahedron, angles 85 to 95°]", "Hf": "6 Se (2 at 2.68 and 4 at 2.70 Å) [HfSe₆ octahedron, angles 86 to 94°]", "Se1": "1 Hf at 2.68 Å, 2 Mn at 2.71 Å and 3 K (2 at 3.23 and 1 at 3.29 Å)", "Se2": "2 Hf at 2.70 Å, 1 Mn at 2.80 Å and 3 K (1 at 3.17 and 2 at 3.22 Å)"}, "shortest_distances_of_other_pairs_Å": {"K–K": 3.94, "Mn–Mn": 3.94, "Hf–Hf": 3.94, "Mn–Hf": 3.98}, "lowest_mixture_of_other_formulas": [{"formula": "K2HfSe3", "space_group": "C2/m", "share_of_atoms": 0.375, "formation_energy_eV_per_atom": -1.57, "structure_is_from": "OQMD"}, {"formula": "K2MnHf2Se6", "space_group": "C2/m", "share_of_atoms": 0.344, "formation_energy_eV_per_atom": -1.468, "structure_is_from": "Alexandria"}, {"formula": "K2Mn3Se4", "space_group": "Ibam", "share_of_atoms": 0.281, "formation_energy_eV_per_atom": -1.179, "structure_is_by_analogy": true}], "energy_above_that_mixture_meV_per_atom": 22}, "structure": {"cell": {"a": 6.907, "b": 3.944, "c": 7.827, "beta": 107.26}, "sites": [["K", "1a", 0, 0, 0], ["K", "1e", 0.5, 0.5, 0], ["Mn", "1f", 0, 0.5, 0.5], ["Hf", "1g", 0.5, 0, 0.5], ["Se", "2m", 0.2368, 0, 0.6914], ["Se", "2n", 0.2755, 0.5, 0.3]], "relaxed_in": "r²SCAN+rVV10", "before_relaxation": {"source": "a calculated one from the Alexandria database", "space_group": "P2/m", "cell": {"a": 7.002, "b": 3.966, "c": 7.938, "beta": 107.38}, "sites": [["K", "1a", 0, 0, 0], ["K", "1e", 0.5, 0.5, 0], ["Mn", "1f", 0, 0.5, 0.5], ["Hf", "1g", 0.5, 0, 0.5], ["Se", "2m", 0.2337, 0, 0.6862], ["Se", "2n", 0.2775, 0.5, 0.3013]]}}, "notes_on_the_results": {"notes": ["Through its 6 Se, Mn shares edges with 2 Mn and 4 Hf. Through its 6 Se, Hf shares edges with 4 Mn and 2 Hf. That count leaves out K.", "The formation energy is relative to bcc K, antiferromagnetic δ-Mn (lower in r²SCAN+rVV10 than its usual form), hcp Hf and trigonal Se."], "on_the_method": {"known_error": "On compounds with a large volume per atom in our tests, it missed measured formation enthalpies by 0.06 eV per atom and volumes by 1.7% on average. Its competing phases and elements may have used any of our builds. Put on one zero, their energies agreed within 0.13 meV per atom in nine of ten, but about one magnetic run in fifty ended in another state."}}, "run_times": {"relaxation_and_ground_state": ["The learned potential PET-OMat, first guess at the structure, which DFT may not use (8 atoms): 13 s on 4 vCPUs (Intel Xeon).", "r²SCAN+rVV10 single point, 5 runs (8 atoms, spin-polarised): from 25 s (48 k-points) to 31 s (96 k-points, light settings) on 4 vCPUs (Intel Xeon), summing to 2.3 min.", "r²SCAN+rVV10 single point, 11 runs (spin-polarised): from 8 s (16 atoms, 48 k-points, light settings) to 50 s (16 atoms, 120 k-points) on 16 vCPUs, summing to 3.4 min.", "r²SCAN+rVV10 relaxation (8 atoms, 96 k-points, spin-polarised, 5 steps): 18 s on 16 vCPUs (Intel Xeon).", "r²SCAN+rVV10 single point with band energies, 4 runs (16 atoms, spin-polarised): from 18 s (36 k-points, bands at 15 k-points) to 60 s (120 k-points, bands at 20 k-points) on 16 vCPUs (Intel Xeon), summing to 3.2 min.", "r²SCAN+rVV10+SOC single point with band energies (16 atoms, 36 k-points, bands at 15 k-points): 96 s on 16 vCPUs (Intel Xeon).", "Together these used 2.5 vCPU-hours."]}}